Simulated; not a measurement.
{"property": "core-level binding energies and their shifts (XPS)", "molecule": "AlMe", "molecule_name": "methylaluminium", "structure_from": "One conformer of a single free molecule, which r²SCAN+rVV10 in our DFT code relaxed from the learned potential OrbMol's. Some such vapours are largely dimers, and some of these compounds may never have been made.", "definition": "A binding energy is the energy that takes one electron out of that atom's core shell, with the other electrons relaxed and the nuclei held, as in the main line of an X-ray photoelectron spectrum (XPS). It counts from the vacuum level. A shift is this line less the other, so that a positive one is a higher binding energy. Its initial-state part is the change in the depth of the shell's Kohn–Sham level without a hole, and its final-state part is the rest, which is negative where the hole is better screened. Satellites, multiplets and vibrations are left out.", "method": "Plane-wave PAW DFT in VASP 6.6.1, in r²SCAN, HSE06, RPBE and PBEsol, all on that one structure, with a cutoff of 450 eV, real-space projectors, Gaussian smearing of 0.05 eV and a cube 13 Å wide, with the Coulomb kernel cut off. The PAW files are Al_GW, C and H. Each energy is the difference of two self-consistent total energies, with and without the hole (ΔSCF). The hole is spherical and has no spin, and the rest of the core is frozen. The runs have no spin. The electron leaves the molecule. With a hole the bands' fillings are held, with few or no empty bands, so VASP's warnings of too few bands and of their order are expected. The energy is minimised until a step gains under 3 meV, or for at most 40 steps (twice, if those still gain over 30), in PBEsol from the ground state's orbitals, and then in each other functional from the last one's. That aims at the state which grows out of the ground state, though where the hole pulls an empty level down, electrons can drift into it. Charges are Bader's, from critic2, and count the hole's own. They're only a rough guide to a shift, since a hole makes its atom's basin swell, and the border between two atoms of one element moves easily.", "scale": "The calculation gives only differences, so each functional is made to match one measured line of each element, which no shift depends on: Al 2p3/2 at 72.7 eV from the Fermi level in aluminium (as given by Preobrajenski et al., 2021), with HSE06 made to match r²SCAN on AlCl3 gas instead; C 1s at 290.84 eV in CH4 gas (as given by Wang and Chong, 2025). ", "known_errors": "Our lab check was on free molecules. r²SCAN missed 90 measured shifts between two gases or two atoms of one by 0.14 eV on average, or 7% of their mean size (HSE06 by 0.16 eV, RPBE by 0.21 eV and PBEsol by 0.17 eV), and by 0.8 at most, and had the right sign in 86 of the 86 of 0.2 eV or more. That met our own marks. It didn't cover all of this molecule's elements. The scale of Al is set in a metallic crystal, and carries over to other materials less well. On such scales r²SCAN's binding energies of gases were off from measurements by -0.1 to +0.1 eV for Sn, -1.2 to -0.3 eV for Ti, -1.1 to -0.3 eV for Cr, +0.3 to +0.4 eV for Fe and +0.2 to +0.9 eV for Co (at most 0.3%), and no other element was tested. A distance between such a line and another element's has that error too, and shifts between like compounds should be surer. On the molecules by which we chose the PAW files, r²SCAN's shifts differed on average from those of all-electron PySCF, whose whole core relaxes, by 0.15 eV for Al (6%; 6 molecules; 0.09 eV in the final-state part alone) and 0.05 eV for C (1%; 10 molecules; 0.03 eV in the final-state part alone). A line also depends on its structure: bonds 0.02 Å shorter moved one molecule's Hf 4f by 0.22 eV.", "second_code": "PySCF repeated the shifts on the same structures, also with a spherical hole that has no spin, but always in the line's own shell, and with the whole core relaxed. Its r²SCAN has all electrons, scalar relativity (X2C), and Dyall's triple-zeta basis, with its core functions on the hole's atom. That missed 84 of our check's measured shifts by 0.14 eV on average, or 7%, where VASP's r²SCAN missed them by 0.13. Its CCSD(T) correlates the valence of a Hartree–Fock state, in which our own script holds the hole as a fixed potential. It has no relativity, and def2-TZVP, which is uncontracted on the hole's atom. That missed 59 of our check's measured shifts by 0.07 eV on average, or 3%, where VASP's r²SCAN missed them by 0.10.", "lines": [{"line": "Al 2p3/2", "atom": "Al1", "which_is": "Al bonded to C", "atoms_like_it_with_itself": 1, "bond_lengths_ang": {"C": [1.98]}, "binding_energy_eV": {"r²SCAN": 80.82, "HSE06": 80.81, "RPBE": 80.8, "PBEsol": 80.91}, "shifts": [{"from": "free AlCl3's Al bonded to 3 Cl", "eV": {"r²SCAN": -1.82, "HSE06": -1.83, "RPBE": -1.59, "PBEsol": -1.5}, "initial-state_part_in_r²SCAN_eV": -2.39, "final-state_part_in_r²SCAN_eV": 0.57}], "that_shift_in_PySCF": {"eV": {"r²SCAN": -1.83, "CCSD(T)": -2.03}}, "in_r²SCAN": {"bader_charge_without_and_with_the_hole_e": [0.78, 1.41]}}, {"line": "C 1s", "atom": "C2", "which_is": "C bonded to 3 H and Al", "atoms_like_it_with_itself": 1, "bond_lengths_ang": {"H": [1.1, 1.1, 1.1], "Al": [1.98]}, "binding_energy_eV": {"r²SCAN": 289.38, "HSE06": 289.37, "RPBE": 289.37, "PBEsol": 289.48}, "shifts": [{"from": "free CH4's C bonded to 4 H", "eV": {"r²SCAN": -1.46, "HSE06": -1.47, "RPBE": -1.47, "PBEsol": -1.36}, "initial-state_part_in_r²SCAN_eV": -0.49, "final-state_part_in_r²SCAN_eV": -0.97}], "that_shift_in_PySCF": {"eV": {"r²SCAN": -1.46, "CCSD(T)": -1.53}}, "in_r²SCAN": {"bader_charge_without_and_with_the_hole_e": [-0.76, -1.38]}}], "agreement_of_the_functionals": {"shifts_whose_sign_they_agree_on": 2, "shifts_whose_sign_they_disagree_on": 0, "their_mean_span": "0.22 eV, or 14% of the shifts' mean size"}, "structure": {"about": "In Å. The atoms with lines are numbered.", "atoms": ["Al1 0.00 0.00 0.00", "C2 -0.70 1.85 0.00", "H -0.96 2.19 -1.01", "H 0.03 2.57 0.40", "H -1.61 1.95 0.61"]}, "run_times": ["a molecule's ground state and core hole in PySCF, in r²SCAN, 2 runs (5 atoms): 23 to 24 s each on 16 vCPUs (AMD EPYC, Intel Xeon).", "a molecule's ground state and core hole in PySCF, in CCSD(T), 2 runs (5 atoms): 9 to 21 s each on 16 vCPUs (AMD EPYC, Intel Xeon)."]}